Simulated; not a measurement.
{"formula": "TaVNi", "space_group": "Imma", "property": "relaxed structure and formation energy", "method": {"name": "r²SCAN", "program": "dft", "known_error": "On magnetic metals in our tests, it missed measured formation enthalpies by 0.08 eV per atom and volumes by 2% on average. Its competing phases and elements may have used any of our builds. Put on one zero, their energies agreed within 0.13 meV per atom in nine of ten, but about one magnetic run in fifty ended in another state."}, "notes": ["A learned potential took the relaxation's first steps, and DFT finished it. No distortion of lower symmetry was looked for, except any that an order of spins or orbitals brings, so the crystal may be unstable against one.", "The values with spin–orbit coupling rest on a further run, with no atom moved and the spins started along c. All the others leave it out.", "The hull is built from a list of measured and predicted phases of these elements, in the same method. Most of those were relaxed by a learned potential and then loosely by DFT, which in a few left the potential's cell as it was.", "In our tests the cohesive energies of 22 transition metals missed by 0.4 eV per atom on average, and a compound carries its elements' errors in proportion.", "The states at the Fermi level are averaged over about 0.1 eV.", "The formation energy is relative to bcc Ta, bcc V and ferromagnetic fcc Ni."], "caution": "Some of these results are doubtful; see the notes after them.", "values": {"formation_energy_eV_per_atom": -0.18, "energy_above_hull_meV_per_atom": 50, "cohesive_energy_eV_per_atom": 5.94, "band_gap_eV": 0.0, "states_at_fermi_level_per_eV_per_atom": 1.1, "unenhanced_sommerfeld_coefficient_mJ_per_K2_per_mol_of_atoms": 2.59, "density_g_per_cm3": 11.67, "volume_Å3_per_atom": 13.79, "magnetic_order": "ferromagnetic", "kind_of_order_is_decided_in_this_method": true, "net_moment_μB_per_formula_unit": 0.81, "formation_energy_with_spin_orbit_eV_per_atom": -0.183, "band_gap_with_spin_orbit_eV": 0.0, "states_at_fermi_level_with_spin_orbit_per_eV_per_atom": 1.14, "dimensions_of_bonding": 3, "is_polar": false, "nearest_neighbours_Å": {"V–V": 2.39, "V–Ni": 2.45, "Ta–Ni": 2.82}, "neighbours": {"Ta": "6 Ni (4 at 2.82 and 2 at 2.91 Å), 6 V (2 at 2.86 and 4 at 2.89 Å) and 4 Ta (2 at 2.98 and 2 at 3.01 Å)", "V": "2 V at 2.39 Å, 4 Ni at 2.45 Å and 6 Ta (2 at 2.86 and 4 at 2.89 Å) [icosahedron]", "Ni": "4 V at 2.45 Å, 2 Ni at 2.48 Å and 6 Ta (4 at 2.82 and 2 at 2.91 Å) [icosahedron]"}, "lowest_mixture_of_other_formulas": [{"formula": "TaV2", "space_group": "P6_3/mmc", "share_of_atoms": 0.5, "formation_energy_eV_per_atom": -0.136, "structure_is_by_analogy": true}, {"formula": "TaNi3", "space_group": "I4/mmm", "share_of_atoms": 0.4, "formation_energy_eV_per_atom": -0.341, "structure_is_from": "the Materials Project"}, {"formula": "Ta2Ni", "space_group": "I4/mcm", "share_of_atoms": 0.1, "formation_energy_eV_per_atom": -0.253, "structure_is_from": "the Materials Project"}], "energy_above_that_mixture_meV_per_atom": 50}, "structure": {"cell": {"a": 4.777, "b": 4.956, "c": 6.988}, "sites": [["Ta", "4e", 0, 0.25, 0.6225], ["V", "4c", 0.25, 0.25, 0.25], ["Ni", "4a", 0, 0, 0]], "relaxed_in": "r²SCAN", "before_relaxation": {"source": "a calculated one from the Alexandria database", "space_group": "Imma", "cell": {"a": 4.823, "b": 4.963, "c": 7.048}, "sites": [["Ta", "4e", 0, 0.25, 0.6219], ["V", "4c", 0.25, 0.25, 0.25], ["Ni", "4a", 0, 0, 0]]}}, "notes_on_the_results": {"notes": ["Another structure of this formula, one from the Materials Project in space group Amm2, lies 38 meV per atom below the crystal. That structure has a formation energy of −0.218 eV per atom and 13.7 Å³ per atom, and is listed with 12 atoms in its primitive cell. On its own mesh of k-points, that structure's gap is zero in r²SCAN.", "The TaV₂ in the mixture lies 15 meV per atom below a measured form, which is in space group Fd-3m (COD 1527465).", "DFT often gives a metal weak moments that the real one lacks, so this one's may not be real."]}, "run_times": {"relaxation_and_ground_state": ["The learned potential PET-OMat, first guess at the structure, which DFT may not use (6 atoms): 10 s on 4 vCPUs (AMD EPYC).", "r²SCAN single point, 8 runs: from 7 s (6 atoms, 384 k-points, light settings) to 55 s (12 atoms, 192 k-points, spin-polarised, light settings) on 4 vCPUs (Intel Xeon), summing to 3.6 min.", "r²SCAN single point, 2 runs (12 atoms, 576 k-points, spin-polarised): 23 to 42 s each on 16 vCPUs (Intel Xeon).", "r²SCAN relaxation, 4 runs (spin-polarised, 5 steps): from 14 s (6 atoms, 8×8×8 k-mesh) to 77 s (12 atoms, 576 k-points) on 16 vCPUs (Intel Xeon), summing to 3.3 min.", "r²SCAN single point, 3 runs (spin-polarised, light settings): from 58 s (6 atoms, 384 k-points) to 2.2 min (12 atoms, 192 k-points) on 16 vCPUs (Intel Xeon), summing to 4.2 min.", "r²SCAN single point, 2 runs (12 atoms, 192 k-points, spin-polarised, light settings): 2.6 to 3.2 min each on 4 vCPUs (Intel Xeon).", "r²SCAN single point with band energies (6 atoms, 1,152 k-points, bands at 433 k-points, spin-polarised): 22 s on 16 vCPUs (Intel Xeon).", "r²SCAN single point with density of states (6 atoms, 6×6×6 k-mesh, 12×12×12 k-mesh for the density of states, spin-polarised): 15 s on 16 vCPUs (Intel Xeon).", "r²SCAN+SOC single point with density of states (6 atoms, 6×6×6 k-mesh, 12×12×12 k-mesh for the density of states): 48 s on 16 vCPUs (Intel Xeon).", "Together these used 3.3 vCPU-hours."]}}